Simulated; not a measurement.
{"formula": "MgCd4Te5", "space_group": "R3m", "property": "point defect", "of": {"defect": "Cd on Te's site", "site": ["Te", "3a", 0, 0, 0.7493]}, "method": {"name": "DD-RSH-CAM supercell at one k-point, with the atoms held where r²SCAN+rVV10 left them after a search in PBEsol, and corrected for its size", "program": "VASP 6.6.1, with our DFT code for the band gap and the permittivities, and pydefect 0.10.1 for the correction", "known_error": "This sort of defect wasn't checked systematically, but donors' levels deeper than 0.1 eV were 0.4 eV from measured ones on average, and anion vacancies' 0.2 eV."}, "notes": ["Only the nearest neighbours are listed, so longer bonds may be left out.", "The remaining notes are on the crystal's structure and ground state.", "The gap in r²SCAN+rVV10 is typically 20 to 30% too narrow, by our tests.", "With spin–orbit coupling a gap in r²SCAN+rVV10 is usually too narrow, so it needn't be nearer the real one than the gap without."], "values": {"host_band_gap_eV": 2.23, "stable_charges": [2, 0, -1], "further_charges_may_be_stable": true, "transition_levels": [{"charges": "+2/0", "above_valence_band_eV": 1.31, "below_conduction_band_eV": 0.92}, {"charges": "0/-1", "above_valence_band_eV": 2.03, "below_conduction_band_eV": 0.21}]}, "structure": {"cell": {"a": 4.601, "c": 56.287}, "sites": [["Mg", "3a", 0, 0, 0], ["Cd", "3a", 0, 0, 0.1998], ["Cd", "3a", 0, 0, 0.3991], ["Cd", "3a", 0, 0, 0.6001], ["Cd", "3a", 0, 0, 0.7995], ["Te", "3a", 0, 0, 0.1496], ["Te", "3a", 0, 0, 0.3488], ["Te", "3a", 0, 0, 0.5499], ["Te", "3a", 0, 0, 0.7493], ["Te", "3a", 0, 0, 0.9504]], "relaxed_in": "r²SCAN+rVV10", "starting_structure": "a calculated one from the Alexandria database"}, "ground_state": {"method": "r²SCAN+rVV10", "program": "our DFT code", "energy_above_hull_meV_per_atom": 1, "magnetic_order": "none"}, "notes_on_the_results": {"notes": ["Charges from +2 to −4 were calculated, in a supercell of 70 atoms whose images lie 12.2 Å apart. There, at one mean-value k-point, away from Γ, VASP relaxed 24 defect structures with PBEsol, and then, with r²SCAN+rVV10, the best at each charge that the defect held. A relaxation stops, often at its first step in the second functional, once it is predicted to gain under 4 meV more in the first or 8 meV in the second, and that gain is counted. One that runs out of steps may have up to 50 meV left. The size correction (after Kumagai and Oba) uses a static permittivity of 9.6 to 9.8 by axis. Of three sites it is on the one that is lowest at a charge of −4, by 0.21 and 1.10 eV in PBEsol. Its other charges were started only there, and on another site its levels may differ. Of the five sites that Te has, only three were calculated.", "VASP then ran DD-RSH-CAM on five of the defect's structures and on the perfect cell, with the atoms held. Those are the states that were stable in r²SCAN or might become so, and the hybrid hasn't tested any other charge. The valence-band top is the perfect cell's highest level, moved by r²SCAN's step from its k-point to the true top, and the gap of 2.2 eV is DD-RSH-CAM's by our DFT code. These values leave out spin–orbit coupling, which narrows the ground state's gap by 0.26 eV. DD-RSH-CAM's share of exact exchange falls from 100% at short range to 14% at long range, which is the inverse of the crystal's electronic permittivity, and is half way between at 0.4 Å.", "As the Fermi level rises through the gap, the defect's charge goes from +2 to 0, then −1. (+2/0) lies 1.31 eV above the valence-band top and 0.92 eV below the conduction-band bottom. It takes more than one electron at once, but there the charge +1 lies 0.03 eV higher, so near that a negative U isn't shown. (0/−1) lies 2.03 eV above the valence-band top and 0.21 eV below the conduction-band bottom.", "Counting from the valence-band top, the study from r²SCAN+rVV10's energies, in HSE06's gap of 1.8 eV, has (+2/0) at 0.83 eV; (0/−1) at 1.64 eV. That puts (+2/0) 0.95 eV and (0/−1) 0.14 eV below HSE06's conduction-band bottom.", "At a charge of −1, with one unpaired electron and 70% of the atoms' spin on three Cd and two Te, it has 4 Cd at 2.72 to 2.86 Å, where Te had 4 Cd at 2.82 Å, and lies 0.4 Å off the site, and 2 Cd atoms have moved 0.9 to 1.0 Å off their sites. At a charge of 0, it has 4 Cd at 2.81 to 2.87 Å, where Te had 4 Cd at 2.82 Å, and lies 0.3 Å off the site, and 2 Cd atoms have moved 0.9 to 1.0 Å off their sites. At a charge of +2, it has 3 Cd at 2.99 to 3.12 Å, where Te had 4 Cd at 2.82 Å (of which 1 Cd is now 4.73 Å away), and lies 1.2 Å off the site."]}, "run_times": {"this_property": ["Our DFT code, r²SCAN DFPT permittivity and Born charges with their ground state (10 atoms, 100 k-points, further k-points of its own for the field's response): 88 s on 16 vCPUs (AMD EPYC).", "Our DFT code, RPA@r²SCAN dielectric matrix at one q-point with its ground state (10 atoms, 4 k-points, 1,435 empty bands, 150 eV screening cutoff): 39 s on 16 vCPUs (AMD EPYC).", "Our DFT code, DD-RSH-CAM single point (10 atoms, 49 k-points): 1.8 min on 16 vCPUs (AMD EPYC).", "Our DFT code, r²SCAN single point, 2 runs (10 atoms): 10 s (25 k-points) and 19 s (128 k-points) on 4 vCPUs (AMD EPYC).", "Our DFT code, r²SCAN single point with band energies, 3 runs (10 atoms): from 15 s (25 k-points, bands at 7 k-points) to 30 s (64 k-points, bands at 4 k-points) on 4 vCPUs, summing to 71 s.", "Our DFT code, HSE06 single point (10 atoms, 49 k-points): 62 s on 16 vCPUs (AMD EPYC).", "Our DFT code, r²SCAN DFPT Γ-point phonons, permittivity and Born charges with their ground state (10 atoms, 100 k-points, further k-points of its own for the field's response): 2.1 min on 16 vCPUs (AMD EPYC).", "pydefect, finite-size charge corrections, 39 runs: 1 to 6 s each on 4 vCPUs (AMD EPYC), summing to 1.7 min.", "Its runs, timed or not, include those on the perfect crystal, and the semilocal search for the defect's structures."]}}